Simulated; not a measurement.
{"formula": "RuIr5", "space_group": "Cmmm", "property": "plasma frequency and Fermi velocity", "method": {"name": "r²SCAN", "program": "The DFT code and BoltzTraP2 26.3.1", "known_error": "In our tests on 28 metals, its plasma frequencies missed the measured ones by 13% in the median and were mostly too high, most of all in the magnets Fe and FeSn, at 1.7 and 2.6 times the measured."}, "notes": ["BoltzTraP2 interpolated the bands from 7553 irreducible k-points. The sums over the Fermi surface are at 300 K, without spin–orbit coupling. The plasma frequency is Drude's, unscreened. All electrons are taken to have one mean free path λ, which isn't calculated. Correlations that make electrons heavier are left out."], "values": {"plasma_frequency_eV": 9.1, "rms_fermi_velocity_1e5_m_per_s": 7.4, "resistivity_times_mean_free_path_1e-16_ohm_m2": 4.67, "lowest_plasma_frequency_eV": 8.32, "highest_plasma_frequency_eV": 9.65, "resistivity_times_mean_free_path_along_best_axis_1e-16_ohm_m2": 4.23, "resistivity_times_mean_free_path_along_worst_axis_1e-16_ohm_m2": 5.5}, "structure": {"cell": {"a": 3.831, "b": 11.502, "c": 3.832}, "sites": [["Ru", "2a", 0, 0, 0], ["Ir", "2c", 0.5, 0, 0.5], ["Ir", "4i", 0, 0.3355, 0], ["Ir", "4j", 0, 0.166, 0.5]], "relaxed_in": "r²SCAN", "starting_structure": "a calculated one from the Alexandria database"}, "ground_state": {"method": "r²SCAN", "program": "dft", "energy_above_hull_meV_per_atom": 0, "magnetic_order": "none"}, "notes_on_the_results": {"notes": ["The plasma frequency is 9.65 eV along c, 9.28 along a and 8.32 along b, with a root mean square of 9.10. On their own k-mesh, these sums have 0.81 states per eV and atom at the Fermi level.", "The resistivity times λ is 4.23 × 10⁻¹⁶ Ω m² along c, 4.46 along a and 5.50 along b, with a harmonic mean of 4.67."]}, "run_times": {"this_property": ["r²SCAN single point with band energies, 5 runs (6 atoms, 540 k-points): from 16 s (bands at 156 k-points) to 19 s (bands at 320 k-points) on 4 vCPUs (AMD EPYC), summing to 88 s.", "r²SCAN single point with band energies, 10 runs (6 atoms, 540 k-points): from 8 s (bands at 375 k-points) to 16 s (bands at 1,310 k-points) on 16 vCPUs (AMD EPYC), summing to 2.2 min.", "BoltzTraP2, band interpolation and Boltzmann transport, 4 runs (6 atoms, 10 bands): from 15 s (156 irreducible k-points) to 57 s (2,621 irreducible k-points) on 4 vCPUs (AMD EPYC), summing to 1.8 min.", "BoltzTraP2, band interpolation and Boltzmann transport (6 atoms, 10 bands, 7,553 irreducible k-points): 3.2 min on 32 vCPUs (AMD EPYC).", "Together these used 2.5 vCPU-hours."]}}